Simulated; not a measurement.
{"series": "cyclo[C(CHCH3)CHCHCHCH]* → cyclo[C(CCH3)CHCHCHCH]* + H*, on the clean faces of conductors", "what_changes": "the face", "about": "These values are gathered from the members' own records, and the series may have further members that aren't given here. A pair of members is compared in the methods that have both. The methods disagree on it if two put it in opposite orders, each by more than any stated margin, and it's otherwise too close to tell if one is within that margin. Signs are counted likewise. A percentage is null where the mean size is within the margin. Agreement between methods doesn't show that they're right.", "quantities": [{"quantity": "the reaction's energy, in eV", "methods_and_checks": ["Plane-wave PAW DFT. rev-vdW-DF2 made the structures and vibrations, from starts that learned potentials proposed, and r²SCAN+rVV10, optB88-vdW and RPBE are single points on those structures. optB88-vdW is close kin to rev-vdW-DF2, so their agreement shows little, and RPBE has no dispersion, so it binds large fragments too weakly. A star marks what is adsorbed. Each fragment is alone in its cell on a clean face, where a film that grows is crowded and rough. Energies are electronic, with no zero-point energy unless they say so. Against 9 binding energies of H, O and small molecules on Ru, Rh and Ir, derived from measurements, the mean absolute error was 0.33 eV (29% of the mean size) in rev-vdW-DF2, 0.49 (43%) in r²SCAN+rVV10, 0.33 (29%) in optB88-vdW and 0.29 (25%) in RPBE. In rev-vdW-DF2, all of them were too strong. RPBE's error is mostly that of NH₃ and two alkanes, which it binds too weakly or not at all. In rev-vdW-DF2, 7 differences between them of over 0.2 eV (0.61 on average) were 25% off, and 100% had the right sign. So rev-vdW-DF2 missed our pass mark (0.2 eV and 25%, with differences under 50% off and 85% right in sign). Trends between faces are barely tested. No measured case had a halogen, a precursor or a large ligand, or was on Mo or a compound."], "members": [{"member": "CoSi₂(110)", "note": "cyclo[C(CCH3)CHCHCHCH]* moves distant atoms of the slab by up to 0.45 Å, so its energy may include a change of the face itself.", "rev-vdW-DF2": 0.05, "r²SCAN+rVV10": -0.06, "optB88-vdW": 0.06, "RPBE": 0.1}, {"member": "CoSi₂(111)", "rev-vdW-DF2": 0.42, "r²SCAN+rVV10": 0.33, "optB88-vdW": 0.5, "RPBE": 0.46}, {"member": "NiAl(110)", "rev-vdW-DF2": 0.55, "r²SCAN+rVV10": 0.45, "optB88-vdW": 0.58, "RPBE": 0.56}], "agreement": {"margin": 0.05, "all methods but RPBE": {"on_each_member's_sign": {"agree": 2, "disagree": 1}, "on_each_pair's_order": {"agree": 3, "disagree": 0}}, "all methods": {"on_each_member's_sign": {"agree": 2, "disagree": 1}, "on_each_pair's_order": {"agree": 3, "disagree": 0}}, "r²SCAN+rVV10 against rev-vdW-DF2": {"on_each_member's_sign": {"agree": 2, "disagree": 0, "too_close_to_tell": 1}, "on_each_pair's_order": {"agree": 3, "disagree": 0}, "mean_difference": -0.1, "mean_absolute_difference_as_percent_of_the_mean_size": 29.4, "mean_absolute_difference_in_changes_between_members_as_percent_of_their_mean_size": 4.0}, "optB88-vdW against rev-vdW-DF2": {"on_each_member's_sign": {"agree": 2, "disagree": 0, "too_close_to_tell": 1}, "on_each_pair's_order": {"agree": 3, "disagree": 0}, "mean_difference": 0.04, "mean_absolute_difference_as_percent_of_the_mean_size": 11.8, "mean_absolute_difference_in_changes_between_members_as_percent_of_their_mean_size": 14.0}, "RPBE against rev-vdW-DF2": {"on_each_member's_sign": {"agree": 2, "disagree": 0, "too_close_to_tell": 1}, "on_each_pair's_order": {"agree": 3, "disagree": 0}, "mean_difference": 0.0333, "mean_absolute_difference_as_percent_of_the_mean_size": 9.8, "mean_absolute_difference_in_changes_between_members_as_percent_of_their_mean_size": 8.0}}}, {"quantity": "the barrier, as the rise from the reactants to the highest of them, the top and the products, in eV", "methods_and_checks": ["Plane-wave PAW DFT. rev-vdW-DF2 made the structures and vibrations, from starts that learned potentials proposed, and r²SCAN+rVV10, optB88-vdW and RPBE are single points on those structures. optB88-vdW is close kin to rev-vdW-DF2, so their agreement shows little, and RPBE has no dispersion, so it binds large fragments too weakly. A star marks what is adsorbed. Each fragment is alone in its cell on a clean face, where a film that grows is crowded and rough. Energies are electronic, with no zero-point energy unless they say so. Against 15 barriers of small molecules on Ru, Rh, Ir and NiAl, derived from measurements (three are those of functionals that match molecular beams, one of them RPBE), the mean absolute error was 0.41 eV (46% of the mean size) in rev-vdW-DF2, 0.50 (55%) in r²SCAN+rVV10, 0.35 (39%) in optB88-vdW and 0.16 (18%) in RPBE. On average rev-vdW-DF2 put the 7 from the gas 0.56 eV (77%) too low, the 5 splittings on the surface 0.29 eV (31%) too low and the 3 recombinations 0.28 eV (22%) too high. In rev-vdW-DF2, 29 differences between them of over 0.2 eV (0.87 on average) were 58% off, and 86% had the right sign. So rev-vdW-DF2 missed our pass mark (0.2 eV and 25%, with differences under 50% off and 85% right in sign). RPBE met it. Trends between faces are barely tested. No measured case had a halogen, a precursor or a large ligand, or was on Mo or a silicide."], "members": [{"member": "CoSi₂(110)", "note": "cyclo[C(CCH3)CHCHCHCH]* moves distant atoms of the slab by up to 0.45 Å, so its energy may include a change of the face itself.", "rev-vdW-DF2": 1.08, "r²SCAN+rVV10": 1.05, "optB88-vdW": 1.19, "RPBE": 1.15}, {"member": "CoSi₂(111)", "rev-vdW-DF2": 0.79, "r²SCAN+rVV10": 0.88, "optB88-vdW": 0.81, "RPBE": 0.82}, {"member": "NiAl(110)", "rev-vdW-DF2": 1.07, "r²SCAN+rVV10": 1.1, "optB88-vdW": 1.09, "RPBE": 1.13}], "agreement": {"margin": 0.05, "all methods but RPBE": {"on_each_member's_sign": {"agree": 3, "disagree": 0}, "on_each_pair's_order": {"agree": 2, "disagree": 0, "too_close_to_tell": 1}}, "all methods": {"on_each_member's_sign": {"agree": 3, "disagree": 0}, "on_each_pair's_order": {"agree": 2, "disagree": 0, "too_close_to_tell": 1}}, "r²SCAN+rVV10 against rev-vdW-DF2": {"on_each_member's_sign": {"agree": 3, "disagree": 0}, "on_each_pair's_order": {"agree": 2, "disagree": 0, "too_close_to_tell": 1}, "mean_difference": 0.03, "mean_absolute_difference_as_percent_of_the_mean_size": 5.1, "mean_absolute_difference_in_changes_between_members_as_percent_of_their_mean_size": 41.4}, "optB88-vdW against rev-vdW-DF2": {"on_each_member's_sign": {"agree": 3, "disagree": 0}, "on_each_pair's_order": {"agree": 2, "disagree": 0, "too_close_to_tell": 1}, "mean_difference": 0.05, "mean_absolute_difference_as_percent_of_the_mean_size": 5.1, "mean_absolute_difference_in_changes_between_members_as_percent_of_their_mean_size": 31.0}, "RPBE against rev-vdW-DF2": {"on_each_member's_sign": {"agree": 3, "disagree": 0}, "on_each_pair's_order": {"agree": 2, "disagree": 0, "too_close_to_tell": 1}, "mean_difference": 0.0533, "mean_absolute_difference_as_percent_of_the_mean_size": 5.4, "mean_absolute_difference_in_changes_between_members_as_percent_of_their_mean_size": 13.8}}}]}